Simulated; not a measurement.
{"formula": "Ti4CuZn3", "space_group": "P4/mmm", "property": "a calculation that gave no result", "of": {"calculation": "magnetocrystalline anisotropy", "settings": {"functional": "r2SCAN", "self-consistent": false}}, "method": {"name": "magnetocrystalline anisotropy, for the crystal as relaxed in r²SCAN", "program": "dft"}, "notes": ["The remaining notes are on the crystal's structure and ground state.", "r²SCAN can give a metal moments that are too large, or that the real one lacks, and can choose the wrong order."], "caution": "The crystal's structure or ground state is in some doubt; see the notes after the results.", "structure": {"cell": {"a": 3.967, "c": 7.665}, "sites": [["Ti", "4i", 0, 0.5, 0.2463], ["Cu", "1a", 0, 0, 0], ["Zn", "1b", 0, 0, 0.5], ["Zn", "1c", 0.5, 0.5, 0], ["Zn", "1d", 0.5, 0.5, 0.5]], "relaxed_in": "r²SCAN", "starting_structure": "a calculated one from the Alexandria database"}, "ground_state": {"method": "r²SCAN", "program": "dft", "energy_above_hull_meV_per_atom": 20, "magnetic_order": "antiferromagnetic", "kind_of_order_is_decided_in_this_method": false}, "notes_on_the_results": {"notes": ["The anisotropy is not settled, since the spins' response to spin–orbit coupling could not be solved.", "The remaining notes are on the crystal's structure and ground state.", "The crystal's relaxation moved far from the starting structure.", "The magnetic order is undecided, since the lowest states are too close to rank with confidence."]}, "run_times": {"this_calculation": ["r²SCAN single point with force-theorem magnetic anisotropy, stopped by an error (8 atoms, 432 k-points, spin-polarised): 40 s on 16 vCPUs (AMD EPYC)."]}}